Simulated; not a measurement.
{"material": "amorphous Hf₅₂Y₄₈ oxynitride with 43% N", "family": "amorphous high-κ oxides", "design": {"base": "Hf", "second": "Y", "second_percent": 48, "third": null, "third_percent": 0, "fourth": null, "fourth_percent": 0, "nitrogen": 43}, "nominal_atomic_percent": {"Hf": 21.24, "N": 25.44, "O": 33.72, "Y": 19.6}, "method": "One cell of this glass, which learned potentials quenched from the melt and DFT then relaxed. One cell's values scatter about the glass's. Springs kept the hot anions from pairing. So fast a quench leaves more disorder than a real glass has, and the composition may really crystallise or unmix. VASP then calculated the cells in r²SCAN+rVV10 at one k-point, without spin. A cell counts as relaxed if no force is over 0.15 eV/Å. A learned potential proposes how the ions follow a strain or a field, and directions in which it slides are pinned. That can leave one cell's modulus a fifth too high. The moduli are Voigt's averages, an upper bound. Neighbours are counted within 1.32 times the cation's usual distance to its three nearest anions, and their means are over the cations. The mean bond length averages each kind of bond's median. The formation energy is from the elements' crystals and molecules, whose runs had their own cutoff and k-meshes, with no correction. The electrons' responses are plain r²SCAN's. The spectrum is of independent electrons on a finer mesh, with the empty bands raised by HSE06's shift. Tauc's line is fitted where α is 30,000 to 200,000 per cm, and no gap is given where it ends well below the cells' lowest transitions. The index is at 633 nm, from ε∞ in a finite field, with that spectrum's dispersion.", "check_against_measurements": {"summary": "Against measurements on dense films and bulk glasses of oxides and oxynitrides, this method's mean error, and its root-mean-square error in a change, were: density 1% low and 5% (45 cases); Young's modulus 18% low and 21% (29 cases); index 1% high and 3% (34 cases); dielectric constant κ 3% low and 37% (76 cases); Tauc gap 13% low and 23% (31 cases, and 1 with no value). Over amorphous materials of all sorts, they were 1% high and 2% for 50 bond lengths, and 1% high and 13% for 53 coordination numbers. No formation energy or thermal conductivity was compared.", "properties": {"density": {"bar": "met", "least_change_taken_as_resolved": "12%"}, "Young's modulus": {"bar": "missed, with an error in a change of 21% (23% among films), against a bar of 11% and 64% for predicting no change", "least_change_taken_as_resolved": "26%"}, "refractive index": {"bar": "missed, with an error in a change of 4.1% among films, against a bar of 3.5% and 19% for predicting no change", "least_change_taken_as_resolved": "7%"}, "dielectric constant κ": {"bar": "missed, with an error in a change of 37% (45% among films), against a bar of 15% and 90% for predicting no change", "least_change_taken_as_resolved": "57%"}, "Tauc gap": {"bar": "missed, with an error in a change of 23%, against a bar of 9% and 39% for predicting no change", "least_change_taken_as_resolved": "26%"}, "mean bond length": {"bar": "missed, with an error in a change of 2.7% among films, against a bar of 2% and 22% for predicting no change", "least_change_taken_as_resolved": "4%"}, "mean coordination number": {"bar": "missed, with an error in a change of 13% (15% among films), against a bar of 10% and 69% for predicting no change", "least_change_taken_as_resolved": "17%"}}}, "atoms_in_the_cell": {"Hf": 20, "N": 25, "O": 34, "Y": 21}, "density_g_per_cm3": 7.238, "youngs_modulus_gpa": 124.624, "mean_coordination": 5.732, "mean_bond_length_angstrom": 2.234, "formation_energy_ev_per_atom": -2.886, "bulk_modulus_gpa": 107.997, "shear_modulus_gpa": 47.651, "failures": [], "structure_from_the_learned_potential": {"cubic_cell_side_angstrom": 11.324, "positions_angstrom": {"Hf": [[4.786, 6.058, 8.58], [2.884, 9.987, 3.839], [6.735, 10.666, 9.921], [6.813, 1.63, 1.27], [4.17, 10.726, 0.719], [1.242, 11.294, 9.313], [3.753, 6.674, 5.53], [10.561, 8.693, 9.124], [9.318, 5.983, 3.93], [11.311, 5.919, 6.204], [6.075, 8.119, 4.077], [7.596, 7.623, 9.508], [10.585, 6.055, 0.154], [5.409, 7.716, 0.567], [6.485, 4.655, 11.021], [6.957, 5.459, 6.224], [7.252, 2.181, 8.226], [1.789, 3.592, 3.798], [9.359, 2.354, 10.459], [4.212, 1.538, 3.616]], "N": [[8.976, 5.777, 6.127], [11.169, 4.449, 7.501], [2.128, 1.568, 8.383], [1.122, 6.505, 0.814], [5.707, 6.17, 4.658], [3.198, 3.053, 2.382], [3.708, 8.791, 0.29], [7.671, 3.558, 9.822], [8.84, 1.753, 1.026], [8.137, 0.723, 9.528], [2.757, 0.125, 10.822], [4.134, 0.167, 5.18], [8.53, 9.171, 8.476], [3.275, 0.084, 2.375], [11.21, 4.761, 4.341], [11.222, 10.329, 8.006], [10.446, 4.157, 10.654], [11.13, 1.156, 10.285], [9.746, 6.24, 1.958], [5.697, 0.598, 11.231], [4.099, 8.542, 4.744], [1.259, 10.59, 4.894], [2.724, 2.595, 5.183], [6.155, 8.633, 2.167], [6.977, 6.14, 8.18]], "O": [[2.869, 5.507, 3.869], [1.258, 9.043, 9.819], [5.274, 1.985, 8.178], [9.452, 1.631, 4.264], [4.304, 7.654, 7.328], [9.505, 10.403, 5.477], [0.46, 2.221, 2.84], [10.72, 7.505, 4.689], [1.762, 8.625, 2.833], [10.3, 8.824, 11.31], [4.748, 5.861, 1.042], [4.825, 4.439, 9.941], [8.43, 4.192, 3.882], [1.784, 6.887, 6.011], [6.827, 9.436, 5.469], [7.475, 0.836, 6.611], [2.284, 3.234, 10.761], [3.043, 6.47, 9.505], [7.278, 6.483, 0.032], [5.417, 3.048, 4.335], [7.311, 9.131, 11.088], [6.22, 0.859, 2.964], [2.703, 10.053, 7.533], [5.251, 10.216, 8.734], [7.146, 3.544, 6.629], [10.825, 7.62, 7.411], [9.399, 2.44, 7.898], [5.496, 7.648, 9.78], [9.081, 10.31, 2.473], [8.138, 7.665, 3.938], [0.388, 10.959, 1.562], [6.265, 3.548, 1.34], [4.522, 5.054, 6.835], [9.546, 6.815, 9.763]], "Y": [[9.217, 4.951, 8.575], [10.83, 11.216, 3.679], [9.334, 0.016, 7.649], [4.885, 4.658, 2.977], [3.438, 8.757, 9.292], [1.728, 1.523, 1.135], [4.879, 9.891, 6.577], [9.894, 10.975, 0.479], [2.217, 0.738, 6.284], [9.819, 3.139, 2.561], [9.473, 3.302, 5.79], [7.658, 0.105, 4.598], [2.841, 5.285, 11.31], [4.655, 2.96, 6.318], [3.854, 1.921, 9.82], [1.349, 8.928, 0.707], [8.422, 8.329, 1.75], [1.037, 9.034, 6.47], [8.95, 8.393, 6.028], [0.965, 6.685, 3.137], [0.736, 3.162, 9.125]]}}, "structure_relaxed_by_dft": {"cubic_cell_side_angstrom": 11.325, "positions_angstrom": {"Hf": [[4.783, 6.054, 8.567], [2.891, 9.987, 3.827], [6.759, 10.646, 9.893], [6.827, 1.624, 1.267], [4.184, 10.724, 0.721], [1.262, 11.301, 9.317], [3.739, 6.667, 5.527], [10.56, 8.693, 9.118], [9.306, 5.988, 3.919], [11.3, 5.919, 6.212], [6.064, 8.137, 4.071], [7.581, 7.608, 9.5], [10.573, 6.087, 0.144], [5.412, 7.717, 0.57], [6.472, 4.659, 11.043], [6.946, 5.454, 6.201], [7.26, 2.178, 8.246], [1.794, 3.595, 3.79], [9.375, 2.365, 10.478], [4.215, 1.537, 3.616]], "N": [[8.98, 5.767, 6.134], [11.179, 4.457, 7.52], [2.143, 1.575, 8.386], [1.116, 6.504, 0.829], [5.7, 6.183, 4.634], [3.209, 3.065, 2.368], [3.707, 8.788, 0.291], [7.661, 3.557, 9.845], [8.862, 1.751, 1.048], [8.152, 0.726, 9.531], [2.779, 0.126, 10.823], [4.143, 0.162, 5.183], [8.516, 9.198, 8.501], [3.277, 0.09, 2.371], [11.201, 4.752, 4.324], [11.219, 10.332, 8.012], [10.438, 4.181, 10.644], [11.155, 1.161, 10.302], [9.733, 6.255, 1.95], [5.72, 0.578, 11.227], [4.093, 8.544, 4.75], [1.27, 10.603, 4.888], [2.732, 2.579, 5.165], [6.156, 8.655, 2.164], [6.961, 6.16, 8.15]], "O": [[2.869, 5.494, 3.882], [1.242, 9.057, 9.83], [5.285, 1.973, 8.182], [9.47, 1.636, 4.289], [4.266, 7.646, 7.331], [9.522, 10.395, 5.471], [0.47, 2.226, 2.838], [10.691, 7.499, 4.691], [1.748, 8.629, 2.853], [10.296, 8.792, 0.003], [4.778, 5.849, 1.038], [4.822, 4.446, 9.938], [8.401, 4.195, 3.889], [1.76, 6.91, 5.95], [6.829, 9.442, 5.473], [7.499, 0.865, 6.598], [2.301, 3.239, 10.767], [3.028, 6.46, 9.501], [7.296, 6.478, 0.03], [5.433, 3.044, 4.348], [7.261, 9.11, 11.088], [6.225, 0.87, 2.959], [2.687, 10.051, 7.538], [5.258, 10.18, 8.738], [7.162, 3.558, 6.664], [10.821, 7.631, 7.41], [9.41, 2.467, 7.922], [5.477, 7.61, 9.791], [9.072, 10.322, 2.465], [8.126, 7.671, 3.933], [0.398, 10.947, 1.56], [6.27, 3.53, 1.349], [4.534, 5.051, 6.808], [9.533, 6.821, 9.738]], "Y": [[9.21, 4.933, 8.572], [10.841, 11.226, 3.668], [9.341, 0.027, 7.644], [4.899, 4.651, 2.979], [3.425, 8.74, 9.285], [1.725, 1.527, 1.121], [4.868, 9.879, 6.583], [9.908, 10.971, 0.479], [2.234, 0.732, 6.285], [9.827, 3.148, 2.599], [9.445, 3.303, 5.802], [7.671, 0.103, 4.594], [2.853, 5.282, 11.318], [4.665, 2.937, 6.324], [3.877, 1.931, 9.83], [1.352, 8.901, 0.718], [8.419, 8.332, 1.734], [1.016, 9.042, 6.451], [8.932, 8.392, 6.017], [0.953, 6.684, 3.164], [0.747, 3.178, 9.144]]}}, "run_times": ["melt and quench on the learned potential PET-MAD-S 1.6 (with VASP's single points, to correct its pressure), 6 runs (98 to 100 atoms): 4,093 to 9,569 s each on 4 vCPUs (AMD EPYC, Intel Xeon).", "r²SCAN+rVV10 relaxation in VASP, 6 runs (98 to 100 atoms): 300 to 795 s each on 16 vCPUs (AMD EPYC, Intel Xeon).", "r²SCAN response to a field in VASP, 4 runs (98 atoms): 2,022 to 2,472 s each on 16 vCPUs (AMD EPYC).", "r²SCAN+rVV10 force constants in VASP, 4 runs (98 atoms): 550 to 705 s each on 16 vCPUs (AMD EPYC).", "r²SCAN+rVV10 elastic constants in VASP, 6 runs (98 to 100 atoms): 993 to 1,551 s each on 16 vCPUs (AMD EPYC).", "HSE06 levels in VASP, 4 runs (98 atoms): 280 to 391 s each on 16 vCPUs (AMD EPYC, Intel Xeon).", "r²SCAN optical spectrum in VASP, 4 runs (98 atoms): 837 to 1,169 s each on 16 vCPUs (AMD EPYC)."]}